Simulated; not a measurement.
{"formula": "TbCu4In", "space_group": "F-43m", "property": "Seebeck coefficient against doping and temperature", "of": {"carriers": "holes"}, "method": {"name": "Boltzmann equation at a constant relaxation time, on HSE06's bands without spin–orbit coupling, as our own script fitted them to its levels and r²SCAN's", "program": "Our DFT code and BoltzTraP2 26.3.1", "known_error": "In our tests on five undoped semimetals at 300 K, it had the wrong sign in two, and missed the measured coefficients by 8 to 79 μV/K, while it gave another, Fe₂VAl, a false gap of about 1 eV. In later tests with our DFT code on ScAs and WSi₂, whose bands overlap by over 1 eV, it had the right signs, and missed their small coefficients by up to 7 μV/K. Our only test on a doped crystal whose bands overlap by over 0.1 eV in r²SCAN was Cu₃SbSe₄, which is really a semiconductor, and there it missed measured coefficients by up to 370 μV/K. Those tests were with spin–orbit coupling."}, "notes": ["BoltzTraP2 interpolated the bands from 625 k-points that symmetry leaves distinct, and misses further points near the edges by about 1 meV.", "Each mass is that of one parabolic band with as many holes and the same conductivity or Seebeck coefficient. Those are of the holes alone, and count the undoped crystal's own among them.", "While one sign of carrier conducts, the coefficient depends on how the relaxation time changes with energy, and not on its length. The second set of values has scattering in proportion to the density of states, which in doped crystals missed measurements by more, nearly always falling short, and sometimes had the wrong sign. Among undoped semimetals it had the measured sign in CoSi, NbP, NbAs, TaAs and ScAs, but on r²SCAN's bands not in Fe₂VAl.", "Doping only moves the Fermi level in the static crystal's bands, which is crude at 10²¹ per cm³. Phonon drag and polarons are left out, and whether the crystal can be so doped or so heated isn't calculated.", "The remaining notes are on the crystal's structure and ground state.", "Tb is calculated as trivalent, with its 4f electrons held in the core, so their moment and levels are left out. Its PAW file is pslibrary's, regenerated with an added f projector that was set by agreement with VASP."], "caution": "Some of these results are doubtful; see the notes after them.", "values": {"net_doping_per_cm3": [1e+18, 1e+19, 1e+20, 1e+21], "seebeck_coefficient_microvolt_per_K": {"300 K": [11, 19, 73, 80], "600 K": [20, 27, 92, 139], "900 K": [25, 30, 82, 168]}, "seebeck_coefficient_with_scattering_by_density_of_states_microvolt_per_K": {"300 K": [-97, -102, -105, 31], "600 K": [-74, -77, -99, -16], "900 K": [-61, -63, -78, -72]}, "conductivity_over_relaxation_time_1e18_per_ohm_m_s": {"300 K": [13, 13, 16, 81], "600 K": [19, 19, 21, 80], "900 K": [28, 28, 29, 80]}, "undoped_seebeck_coefficient_microvolt_per_K": {"300 K": 10, "600 K": 19, "900 K": 24}, "undoped_seebeck_coefficient_with_scattering_by_density_of_states_microvolt_per_K": {"300 K": -96, "600 K": -74, "900 K": -61}, "undoped_conductivity_over_relaxation_time_1e18_per_ohm_m_s": {"300 K": 13, "600 K": 19, "900 K": 28}, "undoped_carriers_of_each_sign_per_cm3": {"300 K": 3.7e+19, "600 K": 6.3e+19, "900 K": 1e+20}, "fermi_level_below_the_valence_band_top_eV": {"300 K": [0.0, 0.01, 0.05, 0.18], "600 K": [-0.04, -0.04, 0.01, 0.16], "900 K": [-0.09, -0.09, -0.05, 0.12]}, "conductivity_mass_in_electron_masses": {"300 K": [0.36, 0.36, 0.36, 0.35], "600 K": [0.36, 0.36, 0.36, 0.36], "900 K": [0.37, 0.37, 0.37, 0.38]}, "seebeck_mass_in_electron_masses": {"300 K": [1.7, 1.7, 1.9, 2.9], "600 K": [2.4, 2.4, 2.5, 3.0], "900 K": [2.8, 2.8, 2.8, 3.0]}, "highest_power_factor_over_relaxation_time_1e10_W_per_m_K2_s": {"300 K": 52, "600 K": 150, "900 K": 230}, "doping_at_that_power_factor_per_cm3": {"300 K": 1e+21, "600 K": 1e+21, "900 K": 1e+21}, "seebeck_coefficient_at_that_power_factor_microvolt_per_K": {"300 K": 80, "600 K": 139, "900 K": 168}, "with_a_coefficient_of_at_least_100_microvolt_per_K": {"highest_power_factor_over_relaxation_time_1e10_W_per_m_K2_s": {"300 K": 39}, "doping_at_that_power_factor_per_cm3": {"300 K": 5e+20}, "seebeck_coefficient_at_that_power_factor_microvolt_per_K": {"300 K": 100}}, "overlap_of_these_bands_eV": 0.15}, "structure": {"cell": {"a": 7.178}, "sites": [["Tb", "4a", 0, 0, 0], ["Cu", "16e", 0.6245, 0.6245, 0.6245], ["In", "4c", 0.25, 0.25, 0.25]], "relaxed_in": "r²SCAN", "starting_structure": "a calculated one from the Materials Project"}, "ground_state": {"method": "r²SCAN", "program": "our DFT code", "energy_above_hull_meV_per_atom": 0, "magnetic_order_without_4f_moments": "none"}, "notes_on_the_results": {"notes": ["The bands are r²SCAN's, corrected by a fit to HSE06's own levels at 56 k-points. Near the edges the fit misses a point that is left out of it by about 7 meV, on average.", "The bands have an overlap of 0.15 eV, against an overlap of 0.22 eV in r²SCAN. A narrow gap or an overlap can change much with the method, and these results with it. The 4f electrons of Tb are held in the core. That leaves out their moments, which would scatter the carriers, and their levels, which may lie in the gap and trap them.", "Within 0.3 eV of their top, the valence bands have maxima at W (6 valleys) and at a point near k = (0.39, 0.39, 0) (12 valleys, 0.10 eV lower). Here k is in the reciprocal axes of the conventional cell. Valleys with a barrier of under 15 meV between them count as one.", "These bands leave out spin–orbit coupling, which our DFT code can't give with the PAW files that we made to hold 4f in the core. It would change the coefficient wherever it splits or moves a band's edge. In VASP's r²SCAN, the bands have an overlap of 0.22 eV with it, and an overlap of 0.22 eV without.", "If the real crystal has a gap, even HSE06 may leave it too narrow or closed, since the structure was relaxed without one, which can move the bonds that set it.", "The undoped crystal's own electrons and holes change the coefficient by 10 μV/K or more up to 10²⁰ per cm³ at 300 K, up to 10²⁰ at 600 K and up to 10²¹ at 900 K, and the second set's often at heavier doping and lower temperature too. Those values hang on the overlap, and on giving electrons and holes the same relaxation time.", "The undoped values hang on the overlap, and the coefficient above all on the assumption that electrons and holes have the same relaxation time. At 300, 600 and 900 K the two sets disagree even in its sign, so the bands alone don't settle it.", "The highest power factor is sought among the dopings of 10¹⁷ to 10²¹ per cm³ that give the coefficient the carriers' own sign, and leave the Fermi level within 0.5 eV of the overlap. At 300, 600 and 900 K it is still rising at one of those limits. At 300 K its coefficient is under 100 μV/K in size, so the carriers' own conduction of heat would leave a poor thermoelectric."]}, "run_times": {"this_property": ["Our DFT code, r²SCAN single point with band energies, 8 runs (6 atoms, 8×8×8 k-mesh): from 9 s (bands at 8 k-points) to 28 s (bands at 203 k-points) on 4 vCPUs (AMD EPYC), summing to 2.1 min.", "Gaussian-process model of a hybrid's correction to the bands, 3 runs: 2 to 3 s each on 4 vCPUs (Intel Xeon), summing to 7 s.", "Our DFT code, HSE06 single point with band energies, 2 runs (6 atoms, 4×4×4 k-mesh, light settings): 90 s (bands at 20 k-points) and 2.3 min (bands at 28 k-points) on 16 vCPUs (AMD EPYC).", "BoltzTraP2, band interpolation and Boltzmann transport (6 atoms, 6 bands, 625 irreducible k-points): 18 s on 4 vCPUs (Intel Xeon).", "BoltzTraP2, band interpolation and search for valleys (6 atoms, 6 bands, 625 irreducible k-points): 18 s on 4 vCPUs (Intel Xeon).", "Together these used 72 vCPU-minutes."]}}